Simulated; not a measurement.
{"material": "amorphous SiO₂/largely crystalline HfO₂ with an oxide layer of Pa", "family": "dipole layers between amorphous silica and largely crystalline hafnia", "design": {"dopant": "Pa", "codopant": null, "share": 50}, "added_cations_1e14_per_cm2": {"Pa": 7.26}, "method": "Learned potentials made this structure. NEP89 quenched the two films, and PET-MAD relaxed them, and then, with every mass set to 25 u, melted the middle of the stack at 5000 K, held it at 3200 K for 4.5 ps, cooled it to 1400 K in 9 ps and then to 100 K, and relaxed it. r²SCAN at 500 eV (PAW, Γ point, dipole correction) then relaxed it for up to 12 steps, towards 0.12 eV/Å. Atoms tagged 0 stayed where the potentials put them, and those tagged 2 moved as one body. The undoped stacks' and crystalline oxides' values were calculated beforehand in the DFT code, with the same PAW files. A threshold shift is the vacuum step of a blank, which is the same stack with a layer of HfO₂, less this stack's.", "check_against_measurements": "This method missed its check: for six elements, differences between mean shifts were 0.32 V off, where 0.25 was allowed and predicting no change gives 0.44. That supports a large change's direction, and not its size. The other quantities are unchecked. No measured shift was compared for Pa.", "limits": "There is no silicon channel, gate metal or fixed charge, and the layer was put at the interface by hand. The potentials have no explicit long-range electrostatics. PET-MAD's energies favour large dipoles more than r²SCAN's do, so it probably exaggerates differences between layers. The slab's free faces can set its gap. The melt's height is fixed by an assumed volume for each oxide, which the added thickness mostly repeats.", "note": "This is one small glass. Its step scatters from glass to glass by 0.6 to 1.2 V, depending on the layer, so only the mean of many is a prediction. A state's shares are as the DFT code divides it among the atoms, and another division would give other shares.", "zero_of_the_shifts": "The blank only adds HfO₂ to HfO₂, which should shift nothing, yet its vacuum step lies 0.26 ± 0.05 V from that of the stack with no layer, for an unknown cause. So the zero of these shifts is unsure by about that much, and those from the blank were mostly more negative than the measured ones.", "threshold_shift_of_all_cells_V": {"mean": -0.263, "standard_error": 0.056, "cells": 127, "mean_from_the_stack_with_no_layer": 0.001}, "r2SCAN": {"vacuum_step_hafnia_less_silica_eV": -0.552, "slab_gap_eV": 2.312, "highest_filled_state_shares": {"O": 0.96, "Si": 0.0, "Hf": 0.04, "Pa": 0.0}, "lowest_empty_state_shares": {"O": 0.1, "Si": 0.0, "Hf": 0.0, "Pa": 0.89}, "threshold_shift_V": -0.831, "largest_force_left_eV_per_angstrom": 0.21, "dopants": {"Pa": {"effective_coordination_number": 5.47, "oxygen_bond_angstrom": 2.179, "share_of_its_oxygens_on_Si": 0.29, "share_of_its_oxygens_on_Hf": 0.56}}, "Si_O_Si_bridges": 42, "oxygens_on_one_Si": 12, "O_O_bonds": 0}, "structure_from_the_learned_potentials": {"cell_angstrom": [10.5, 10.5, 30.0], "elements": "O O O O O O O O Si O Si O O O Si O Si O O Si O Si O O Si Si Si O O O Si O O O Si O Si O O O Si O O O O O O O O Si Si Si Si O Si O O O O Si O O Si O Si O Si O O O Si Si Hf O O Hf Hf O O O O Hf O O O O O Hf O Hf O O O O Hf O O Hf O Hf O Hf O O O O O O Hf O O O O Hf Hf Hf O Hf O O Hf O O O Hf O Hf O O O Hf Hf O O Hf O Hf O O O Hf O Hf O Pa O O O Pa O Pa Pa O O O Pa O O O O O O O O O O O O Pa O Pa Pa", "tags": "0010101011011011001010000001111001010101011010001010001011110011101010112121222212122121111211212112121222112222121121221121221221221121111212111111111111111111111111111111", "positions_angstrom": [[5.346, 7.885, 5.65], [6.791, 5.822, 6.051], [8.948, 9.96, 10.009], [0.037, 2.566, 6.866], [7.85, 3.025, 11.805], [3.437, 4.273, 8.285], [1.855, 6.042, 18.846], [1.665, 0.792, 5.898], [5.109, 5.85, 13.184], [6.7, 8.551, 9.609], [1.586, 2.216, 6.66], [7.429, 5.053, 10.258], [1.167, 9.709, 10.146], [2.336, 8.826, 7.396], [7.418, 10.087, 9.455], [1.552, 3.37, 9.877], [7.77, 0.373, 6.499], [4.191, 5.452, 6.026], [7.248, 10.499, 12.873], [1.474, 7.513, 7.873], [5.083, 1.528, 12.414], [8.383, 5.905, 6.32], [7.542, 0.557, 8.094], [5.347, 9.317, 7.846], [9.937, 8.491, 6.11], [5.214, 8.133, 8.961], [2.143, 9.734, 6.035], [10.13, 2.952, 20.128], [4.53, 6.888, 12.105], [3.883, 8.51, 9.799], [10.237, 9.814, 10.995], [5.153, 6.782, 8.046], [8.458, 3.424, 8.185], [2.578, 0.784, 12.364], [2.932, 2.97, 9.1], [0.508, 8.371, 16.542], [5.375, 6.476, 6.448], [8.058, 6.12, 15.82], [8.534, 5.994, 7.945], [2.487, 8.39, 11.884], [9.028, 3.075, 6.687], [4.986, 9.47, 12.115], [9.943, 4.896, 9.859], [8.937, 9.77, 6.2], [9.315, 0.627, 14.561], [9.098, 7.178, 5.573], [3.725, 9.862, 5.594], [1.899, 6.135, 7.093], [6.472, 0.484, 10.427], [8.52, 4.809, 9.055], [7.867, 6.429, 14.225], [2.922, 4.879, 6.854], [5.168, 9.394, 6.218], [10.449, 7.977, 7.564], [10.303, 7.929, 13.313], [0.84, 8.941, 5.331], [8.247, 5.316, 13.014], [10.299, 0.541, 12.078], [10.093, 8.364, 11.761], [0.639, 4.329, 10.774], [6.382, 10.398, 5.785], [2.355, 1.893, 8.046], [3.951, 8.334, 12.578], [3.817, 2.26, 10.261], [5.973, 0.223, 11.931], [8.192, 1.866, 5.99], [3.576, 1.938, 11.853], [2.261, 3.598, 6.062], [1.695, 7.28, 9.444], [8.988, 4.465, 5.835], [2.298, 8.524, 10.294], [7.356, 4.556, 11.815], [3.962, 2.429, 24.244], [9.1, 0.42, 19.633], [2.673, 4.182, 24.614], [0.242, 3.075, 16.434], [1.297, 4.181, 23.144], [0.174, 9.431, 22.848], [7.954, 5.924, 22.653], [7.949, 9.426, 22.653], [4.14, 10.355, 19.706], [3.959, 9.429, 24.245], [2.216, 1.286, 18.639], [5.428, 5.93, 22.846], [5.113, 7.679, 24.665], [6.71, 4.24, 20.958], [2.7, 9.429, 22.661], [2.956, 6.247, 20.56], [9.725, 4.414, 17.694], [8.323, 2.029, 20.315], [5.309, 0.788, 15.758], [7.918, 7.678, 24.606], [6.514, 8.501, 15.685], [1.646, 3.571, 18.131], [1.296, 7.682, 23.146], [0.621, 6.587, 13.725], [2.668, 0.679, 24.616], [2.511, 9.369, 20.484], [1.547, 7.624, 21.056], [3.964, 5.929, 24.242], [0.721, 2.47, 14.386], [6.548, 4.181, 23.139], [1.669, 5.361, 11.513], [10.359, 7.682, 24.669], [5.115, 4.18, 24.666], [2.67, 7.682, 24.617], [10.487, 1.269, 17.087], [1.489, 0.59, 21.076], [9.207, 9.429, 24.237], [2.704, 5.933, 22.66], [0.177, 2.431, 22.848], [5.423, 9.431, 22.849], [6.702, 7.675, 21.022], [9.209, 2.43, 24.238], [7.79, 4.383, 17.007], [1.231, 0.544, 13.805], [5.11, 0.68, 24.669], [2.038, 2.351, 20.356], [7.917, 0.682, 24.602], [10.357, 0.68, 24.666], [7.465, 7.839, 17.42], [4.074, 7.927, 20.522], [7.92, 4.182, 24.615], [6.0, 4.127, 16.085], [6.54, 0.681, 23.137], [7.951, 2.438, 22.654], [5.786, 9.416, 20.32], [0.18, 5.932, 22.853], [10.362, 4.179, 24.668], [3.547, 6.569, 16.546], [1.294, 0.681, 23.144], [9.209, 5.928, 24.24], [7.373, 2.968, 18.732], [9.466, 5.895, 20.31], [6.543, 7.681, 23.136], [2.26, 0.137, 15.468], [0.244, 4.781, 19.406], [7.011, 2.147, 14.358], [3.287, 2.868, 15.671], [2.702, 2.427, 22.662], [7.58, 6.01, 20.437], [5.425, 2.431, 22.848], [5.372, 3.432, 19.526], [1.697, 4.36, 20.923], [1.753, 4.717, 13.535], [0.08, 3.608, 12.145], [5.822, 4.604, 12.378], [8.272, 9.854, 16.845], [3.101, 4.842, 17.304], [3.742, 9.204, 17.107], [10.136, 9.863, 18.084], [5.054, 2.791, 14.771], [1.494, 9.234, 18.829], [3.972, 2.565, 20.459], [8.957, 3.415, 15.517], [9.036, 2.282, 13.375], [6.288, 6.623, 13.963], [4.625, 2.663, 17.837], [7.184, 5.902, 18.378], [3.2, 3.218, 12.75], [1.443, 4.743, 15.695], [0.68, 9.112, 13.988], [6.317, 8.93, 18.542], [9.072, 8.057, 18.524], [4.319, 5.122, 19.299], [3.716, 8.392, 14.159], [3.95, 5.246, 14.124], [8.769, 7.772, 13.927], [2.31, 8.36, 15.765], [6.65, 0.727, 20.914], [3.723, 0.704, 17.426], [7.252, 10.248, 15.064]]}, "structure_after_r2SCAN": {"cell_angstrom": [10.5, 10.5, 30.0], "elements": "O O O O O O O O Si O Si O O O Si O Si O O Si O Si O O Si Si Si O O O Si O O O Si O Si O O O Si O O O O O O O O Si Si Si Si O Si O O O O Si O O Si O Si O Si O O O Si Si Hf O O Hf Hf O O O O Hf O O O O O Hf O Hf O O O O Hf O O Hf O Hf O Hf O O O O O O Hf O O O O Hf Hf Hf O Hf O O Hf O O O Hf O Hf O O O Hf Hf O O Hf O Hf O O O Hf O Hf O Pa O O O Pa O Pa Pa O O O Pa O O O O O O O O O O O O Pa O Pa Pa", "tags": "0010101011011011001010000001111001010101011010001010001011110011101010112121222212122121111211212112121222112222121121221121221221221121111212111111111111111111111111111111", "positions_angstrom": [[5.346, 7.885, 5.65], [6.791, 5.822, 6.051], [8.996, 9.974, 9.973], [0.037, 2.566, 6.866], [8.066, 3.086, 11.697], [3.437, 4.273, 8.285], [2.297, 6.091, 18.606], [1.665, 0.792, 5.898], [5.284, 5.861, 13.218], [6.722, 8.527, 9.585], [1.586, 2.216, 6.66], [7.421, 5.101, 10.229], [1.248, 9.769, 10.09], [2.336, 8.826, 7.396], [7.452, 10.064, 9.45], [1.535, 3.375, 9.833], [7.77, 0.373, 6.499], [4.191, 5.452, 6.026], [7.191, 10.216, 12.91], [1.474, 7.513, 7.873], [5.153, 1.441, 12.399], [8.383, 5.905, 6.32], [7.542, 0.557, 8.094], [5.347, 9.317, 7.846], [9.937, 8.491, 6.11], [5.214, 8.133, 8.961], [2.143, 9.734, 6.035], [10.518, 3.074, 19.898], [4.517, 6.786, 12.153], [3.884, 8.496, 9.778], [10.315, 9.898, 10.939], [5.153, 6.782, 8.046], [8.458, 3.424, 8.185], [2.624, 0.804, 12.4], [2.932, 2.97, 9.1], [0.624, 8.543, 16.421], [5.375, 6.476, 6.448], [8.318, 6.169, 15.688], [8.534, 5.994, 7.945], [2.472, 8.306, 11.845], [9.028, 3.075, 6.687], [4.885, 9.392, 12.091], [9.953, 4.927, 9.867], [8.937, 9.77, 6.2], [9.634, 0.665, 14.397], [9.098, 7.178, 5.573], [3.725, 9.862, 5.594], [1.899, 6.135, 7.093], [6.497, 0.404, 10.464], [8.52, 4.809, 9.055], [8.056, 6.515, 14.121], [2.922, 4.879, 6.854], [5.168, 9.394, 6.218], [10.449, 7.977, 7.564], [10.499, 7.95, 13.223], [0.84, 8.941, 5.331], [8.403, 5.365, 12.935], [10.385, 0.665, 11.97], [10.218, 8.442, 11.699], [0.726, 4.425, 10.718], [6.382, 10.398, 5.785], [2.355, 1.893, 8.046], [3.894, 8.236, 12.61], [3.823, 2.245, 10.25], [5.97, 0.063, 11.943], [8.192, 1.866, 5.99], [3.644, 1.909, 11.844], [2.261, 3.598, 6.062], [1.673, 7.284, 9.442], [8.988, 4.465, 5.835], [2.308, 8.529, 10.268], [7.498, 4.582, 11.774], [4.384, 2.544, 24.005], [9.487, 0.529, 19.524], [3.094, 4.297, 24.375], [0.559, 3.138, 16.316], [1.718, 4.296, 22.906], [0.596, 9.546, 22.609], [8.376, 6.039, 22.415], [8.37, 9.541, 22.414], [4.544, 10.443, 19.367], [4.38, 9.544, 24.006], [2.46, 1.291, 18.384], [5.849, 6.045, 22.608], [5.534, 7.794, 24.427], [7.168, 4.313, 20.74], [3.122, 9.544, 22.423], [3.37, 6.341, 20.357], [10.056, 4.519, 17.514], [8.696, 2.168, 20.148], [5.697, 0.987, 15.661], [8.34, 7.793, 24.367], [6.908, 8.557, 15.554], [1.991, 3.621, 17.966], [1.717, 7.797, 22.907], [0.724, 6.53, 13.553], [3.089, 0.794, 24.377], [2.917, 9.471, 20.184], [1.953, 7.753, 20.778], [4.386, 6.044, 24.003], [0.996, 2.562, 14.294], [6.969, 4.296, 22.9], [1.852, 5.386, 11.408], [10.781, 7.797, 24.431], [5.536, 4.295, 24.428], [3.092, 7.797, 24.379], [10.661, 1.365, 16.968], [1.845, 0.636, 20.803], [9.629, 9.544, 23.998], [3.126, 6.048, 22.422], [0.598, 2.546, 22.609], [5.845, 9.546, 22.61], [7.109, 7.787, 20.8], [9.63, 2.545, 23.999], [8.103, 4.428, 16.881], [1.342, 0.496, 13.92], [5.532, 0.795, 24.43], [2.278, 2.437, 20.078], [8.339, 0.797, 24.363], [10.779, 0.795, 24.427], [7.874, 7.9, 17.266], [4.477, 8.055, 20.318], [8.342, 4.298, 24.376], [6.399, 4.138, 15.769], [6.962, 0.796, 22.898], [8.372, 2.553, 22.415], [6.16, 9.499, 20.113], [0.601, 6.047, 22.614], [10.783, 4.294, 24.429], [3.952, 6.629, 16.558], [1.715, 0.796, 22.905], [9.63, 6.043, 24.001], [7.711, 3.027, 18.522], [9.888, 6.022, 20.112], [6.964, 7.796, 22.897], [2.458, 0.161, 15.556], [0.643, 4.928, 19.188], [7.369, 2.097, 14.116], [3.667, 2.739, 15.591], [3.124, 2.542, 22.424], [8.004, 6.127, 20.251], [5.846, 2.546, 22.61], [5.722, 3.432, 19.482], [2.081, 4.481, 20.697], [1.988, 4.792, 13.444], [0.245, 3.763, 12.146], [5.992, 4.582, 12.432], [8.665, 9.887, 16.734], [3.577, 4.81, 17.153], [4.331, 9.384, 16.789], [10.477, 9.949, 18.004], [5.384, 2.855, 14.514], [2.117, 9.2, 18.35], [4.222, 2.513, 20.172], [9.262, 3.482, 15.362], [9.333, 2.424, 13.277], [6.471, 6.718, 13.856], [4.974, 2.967, 17.694], [7.573, 5.982, 18.21], [3.413, 3.254, 12.7], [1.836, 4.782, 15.57], [0.886, 9.09, 13.922], [6.673, 8.929, 18.367], [9.412, 8.193, 18.497], [4.726, 5.154, 19.237], [3.615, 8.215, 14.173], [4.235, 5.147, 14.216], [8.965, 7.838, 13.836], [2.635, 8.442, 16.134], [6.994, 0.89, 20.656], [4.066, 0.897, 17.246], [7.597, 10.335, 15.012]]}, "run_times": ["melt and quench of 2 cells with the learned potential PET-MAD, 64 runs (172 atoms): 2,159 to 5,336 s each on 4 vCPUs (AMD EPYC, Intel Xeon).", "r²SCAN relaxation, 128 runs (172 atoms): 265 to 5,356 s each on 16 vCPUs (AMD EPYC, Intel Xeon).", "HSE06 single point, 4 runs (172 atoms): 489 to 1,378 s each on 16 vCPUs (AMD EPYC, Intel Xeon)."]}